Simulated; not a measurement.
{"formula": "BaSr2TeO6", "space_group": "P2_1/c", "property": "band gap", "method": {"name": "HSE06, without phonons or spin–orbit coupling, but for the values that name the coupling", "program": "dft", "known_error": "In our tests on crystals other than halides to which it gave 4 to 6 eV, HSE06 missed 14 measured band gaps by 0.4 eV on average, nearly always too narrow, and 28 edges of absorption by as much, either way."}, "notes": ["The change that spin–orbit coupling makes to the gap is from HSE06 made self-consistent with it.", "Coordinates of k are in the reciprocal axes of the conventional cell."], "structure": {"cell": {"a": 5.91, "b": 6.292, "c": 10.334, "beta": 124.14}, "sites": [["Ba", "2a", 0, 0, 0], ["Sr", "4e", 0.2232, 0.0438, 0.7365], ["Te", "2d", 0.5, 0, 0.5], ["O", "4e", 0.1942, 0.1632, 0.4657], ["O", "4e", 0.2591, 0.7477, 0.9115], ["O", "4e", 0.4085, 0.0814, 0.2945]], "relaxed_in": "r²SCAN", "starting_structure": "a calculated one from the Alexandria database"}, "values": {"band_gap_eV": 4.94, "gap_type": "indirect", "valence_top_at": "zone-boundary point k = (0.5, 0, 0)", "conduction_bottom_at": "Γ", "least_direct_gap_eV": 5.24, "least_direct_gap_at": "Γ", "band_gap_with_spin_orbit_eV": 4.94, "least_direct_gap_with_spin_orbit_eV": 5.24}, "measured": ["Measured on BaSr2TeO6 (phase not stated): optical gap 5.17 eV (powder, doped with Dy3+, x = 0.08, diffuse reflectance Tauc plot).", "Measured on BaSr2TeO6 (phase not stated): optical gap 5.17 eV (powder, doped with Dy3+, x = 0.06, diffuse reflectance Tauc plot)."], "ground_state": {"method": "r²SCAN", "program": "dft", "energy_above_hull_meV_per_atom": 78, "band_gap_eV": 3.9, "band_gap_with_spin_orbit_eV": 3.91, "magnetic_order": "none"}, "run_times": {"this_property": ["HSE06 single point with band energies, 2 runs (20 atoms): 12 s (12 k-points, bands at 1 k-point) and 22 s (24 k-points, bands at 5 k-points) on 16 vCPUs (AMD EPYC).", "HSE06+SOC single point with band energies (20 atoms, 12 k-points, bands at 1 k-point): 41 s on 32 vCPUs (AMD EPYC).", "Together these used 31 vCPU-minutes."]}}